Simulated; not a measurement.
{"formula": "Ti2Ir6B", "space_group": "P4/mmm", "property": "Mössbauer parameters", "of": {"nucleus": "193Ir"}, "method": {"name": "r²SCAN", "program": "dft", "known_error": "These runs use's own PAW data, which differ from the ground state's."}, "notes": ["Spin–orbit coupling is left out, which can move the gradients at and beside Ir. In our tests it moved some heavy elements' by next to nothing, and Bi's in Bi₂Se₃ by over half."], "values": {"sites": {"Ir1": {"isomer_shift_mm_per_s": 0.48, "quadrupole_splitting_mm_per_s": 1.24, "Vzz_1e21_V_per_m2": 7.99, "asymmetry": 0.17, "Vzz_axis": "at right angles to c"}, "Ir2": {"isomer_shift_mm_per_s": -0.06, "quadrupole_splitting_mm_per_s": -2.63, "Vzz_1e21_V_per_m2": -17.1, "asymmetry": 0.05, "Vzz_axis": "at right angles to c (towards a neighbouring B)"}, "Ir3": {"isomer_shift_mm_per_s": 0.14, "quadrupole_splitting_mm_per_s": -0.22, "Vzz_1e21_V_per_m2": -1.4, "asymmetry": 0, "Vzz_axis": "along c (towards a neighbouring B)"}}, "mean_isomer_shift_mm_per_s": 0.19}, "structure": {"cell": {"a": 3.996, "c": 7.785}, "sites": [["Ti", "2g", 0, 0, 0.2659], ["Ir", "2e", 0, 0.5, 0.5], ["Ir", "2f", 0, 0.5, 0], ["Ir", "2h", 0.5, 0.5, 0.2624], ["B", "1c", 0.5, 0.5, 0]], "relaxed_in": "r²SCAN", "starting_structure": "a guess, made by putting other elements into another crystal's structure, and relaxing or resizing it with learned potentials"}, "ground_state": {"method": "r²SCAN", "program": "dft", "energy_above_hull_meV_per_atom": 103, "magnetic_order": "none"}, "notes_on_the_results": {"notes": ["The parameters are for atoms at rest. Velocities are for the γ ray of 73 keV. The splitting has the sign of eQVzz, for the ground level's tabulated quadrupole moment Q of +751 mb (Stone, IAEA, INDC(NDS)-0833, 2021). A site's number counts its element's sites in the structure's order.", "By Löwdin's projections in the DFT code, Ir1's d orbitals hold 7.91 electrons, and dxy + dx²−y² − (dxz + dyz)/2 − dz² is 0.00, with z along the axis of Vzz; Ir2's d orbitals hold 7.95 electrons, and dxy + dx²−y² − (dxz + dyz)/2 − dz² is +0.34, with z along the axis of Vzz; Ir3's d orbitals hold 7.93 electrons, and dxy + dx²−y² − (dxz + dyz)/2 − dz² is +0.21, with z along the axis of Vzz. These counts move charge from anions to cations, so they compare only between sites with like neighbours, and to about 0.03 electron. A positive imbalance makes Vzz more positive, but uneven p orbitals, which aren't counted, often outweigh it.", "The isomer shift is against Ir metal, from the density at the nucleus by a straight line that is fitted to the measured shifts of 7 sites. So few sites make the known error itself unsure, and five of them are complex ions, which we calculated in salts of our own choice.", "The remaining notes are on the crystal's structure and ground state.", "Another structure of this formula, one built by analogy with a form of Ti₂Rh₆B, in space group Fm-3m, lies 98 meV per atom below the crystal."]}, "run_times": {"this_property": ["r²SCAN single point with electric field gradients (9 atoms, 3,150 k-points): 2.0 min on 4 vCPUs (Intel Xeon).", "r²SCAN single point with electric field gradients on a coarser k-mesh as a check (9 atoms, 1,452 k-points): 69 s on 4 vCPUs (Intel Xeon).", "r²SCAN single point (9 atoms, 810 k-points): 30 s on 4 vCPUs (Intel Xeon).", "Together these used 14 vCPU-minutes."]}}